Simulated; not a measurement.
{"title": "Infrared bands before and after a step. Ge₂H₆(g) → Ge₂H₅* + H*, at the two atoms of one dimer (bare Si and bare Ge) on otherwise H-covered Si(001)-2×1", "sort": "dissociative adsorption", "process": "epitaxy on Si from the vapour, or its doping, pretreatment or contamination", "equation": "Ge₂H₆(g) → Ge₂H₅* + H*", "surface": "H-covered Si(001)-2×1: rows of dimers, eight to a cell. Each dangling bond bears H, except at the reacting site. The site is the two atoms of one dimer (Si and Ge), which are bare. What it costs to uncover a site isn't counted. In the equation, * marks a group on the surface.", "molecules": ["digermane"], "series": [{"series": "dissociative adsorption, as the reaction changes (crystal: Si; face: (001)-2×1; cover of the other sites: H; at the two atoms of one dimer (bare Si and bare Ge))", "what_changes": "the reaction", "here": "Ge₂H₆(g) → Ge₂H₅* + H*"}, {"series": "dissociative adsorption, as the site's atoms change (reaction: Ge₂H₆(g) → Ge₂H₅* + H*; crystal: Si; face: (001)-2×1; cover of the other sites: H; site: the two atoms of one dimer)", "what_changes": "the site's atoms", "here": "at the two atoms of one dimer (bare Si and bare Ge)"}, {"series": "dissociative adsorption, as the cover of the other sites changes (reaction: Ge₂H₆(g) → Ge₂H₅* + H*; crystal: Si; face: (001)-2×1; at the two atoms of one dimer (bare Si and bare Ge))", "what_changes": "the cover of the other sites", "here": "H"}], "method": {"structures": "The slab has 7 atomic layers, and was built at the bulk's r²SCAN+rVV10 lattice constants. Its lowest two layers are held, as is the underside's ending of H. The top's reconstruction and cover were chosen, and weren't tested against others. A learned potential (or in a few steps a rule) proposed the step's product, and r²SCAN+rVV10 in our DFT code relaxed it and the surface before the step. Lower forms may exist. The periodic cell is 15.37 by 15.37 Å at 90°, with about 10 Å of vacuum along z. For this record each method relaxed all but the 64 held atoms again, in that same cell, by our quasi-Newton optimiser on VASP's forces, to 0.015 eV/Å unless a doubt says otherwise.", "dft": "Plane-wave PAW DFT in VASP 6.6.1, with a cutoff of 520 eV, the single k-point (0.25, 0.25), Gaussian smearing of 0.02 eV, a dipole correction, and no spin unless a note says so. A value is r²SCAN+rVV10's unless it names another method.", "vibrations": "Each method's force constants are from central differences of its forces, at ±0.03 Å, or ±0.015 Å for an H on C, N, O, F or another H. Only the atoms whose positions are listed move: the added and the reacting groups, some other groups whose bond to H the step stretches, shortens or turns, and some of the atoms that hold them. The others are held in place, and atoms that a translation of the slab relates share their constants.", "bands": "A band gathers nearby modes with one assignment, and gives their summed intensity and their mean wavenumber, weighted by the intensities of r²SCAN+rVV10's modes. Another method's modes, and those with every moving H replaced by D, are matched by overlap, and left out where that is poor. Modes under 300 cm⁻¹ aren't given, nor the slab's own, nor most that are dark because like groups move out of phase. A band's coupling is the kinetic energy that the held neighbours would have as free masses, as a share of its own. It's stated from 4%, where the band is less sure, and the band is left out from 8%, or from 30% for a ligand's own motion. Some that are given still lie among the slab's own phonons, and would mix with them.", "assignments": "Our code makes the assignments, by each bond's share of the potential energy and the bends' kinetic energies. Shares are rough for bends, and for bonds in a ring or a bridge, so a name with a share under half is unsure too. “On” lists a group's bonded neighbours, and a dash says nothing of a bond's order. Symmetric and antisymmetric compare a bridge's bonds to like atoms, and otherwise the like bonds of the atom that is named first. A force constant is the Cartesian one between the bond's two atoms, along the bond, and not a valence one.", "intensities": "An intensity is the usual double-harmonic one, per mole of cells, for only the named directions of the field. The normal one is from the slope of the whole cell's dipole, so it includes the slab's screening, and is that for a field in the vacuum. That slope is found from the forces in fields of ±0.1 V/Å. The in-plane one sums both directions, from PBEsol's Born charges by perturbation theory, with no dipole correction. These are rough on so few k-points, and what their sum misses zero by is taken off the slab's own heavy atoms. ", "anharmonicity": "“With anharmonicity” is an estimate for stretches of H, which takes each bond as a Morse oscillator whose exponent is from DFT's forces at ±0.06 Å, with one exponent for all of a carbon's H. It's rough for hydrogen-bonded groups."}, "known_errors": ["Against 31 measured bands of groups on semiconductors, r²SCAN+rVV10's wavenumbers (with anharmonicity for stretches of H, and otherwise harmonic) are a median 0.6% off, or 12 cm⁻¹, with 12 too high. 30 are within 6%, and the worst is 7% off. Of 23 differences of 20 cm⁻¹ or more between like bands, 23 have the right sign, and their median error is 30%. That passed our marks, which were a median of 2.5%, nine in ten within 6%, four signs in five, and differences to 50%.", "Intensities weren't checked on surfaces. In 21 measured bands of 8 small gases, r²SCAN+rVV10's are a median 18% off, and lie between 0.7 and 1.6 times the measured ones, which are themselves unsure by 10 to 20%.", "On 10 structures, letting one more shell of atoms move moved the bands above 1200 cm⁻¹ by a median of under 0.1% (at most 0.9%), and moved or split the lower ones by a median 0.7% (at most 7.4%). The former's intensities of over 10 km/mol changed by a median of under 1% (at most 87%).", "On 10 structures, a cutoff of 800 eV with finer grids (or on a metal a finer k-mesh and semicore shells) moved the bands above 1200 cm⁻¹ by a median 0.4% (at most 0.9%), and moved or split the lower ones by a median 0.2% (at most 2.1%). The former's intensities of over 10 km/mol changed by a median 3% (at most 25%).", "Wavenumbers are unscaled, and are for this one structure at rest, with its periodic images moving in phase. Overtones, Fermi resonances, line widths, temperature, other conformers and sites, and coupling to groups that are held are all left out."], "after_the_step": {"moving_atoms": "Ge₃SiH₆", "modes_given": "17 of 30", "bands": [{"assignment": "Si–H stretch of SiH on Ge and two Si", "at": "Si11", "modes": 1, "harmonic_per_cm": {"r²SCAN+rVV10": 2158, "rev-vdW-DF2": 2078, "PBEsol": 2093}, "with_anharmonicity_per_cm": 2077, "harmonic_with_D_per_cm": 1552, "bond_Å": {"r²SCAN+rVV10": 1.492, "rev-vdW-DF2": 1.506, "PBEsol": 1.507}, "force_constant_eV_per_Å2": 16.1}, {"assignment": "antisymmetric Ge–H stretch of GeH₃ on Ge", "at": "Ge159", "modes": 2, "harmonic_per_cm": {"r²SCAN+rVV10": 2148, "rev-vdW-DF2": 2072, "PBEsol": 2088}, "range_per_cm": [2142, 2152], "by_field_per_cm": {"normal": 2143, "in_plane": 2150}, "with_anharmonicity_per_cm": 2071, "harmonic_with_D_per_cm": 1531, "normal_intensity_km_per_mol": {"r²SCAN+rVV10": 81, "rev-vdW-DF2": 72, "PBEsol": 67}, "in_plane_intensity_km_per_mol": {"PBEsol": 230}, "bond_Å": {"r²SCAN+rVV10": 1.529, "rev-vdW-DF2": 1.54, "PBEsol": 1.536}, "force_constant_eV_per_Å2": 15.8}, {"assignment": "symmetric Ge–H stretch of GeH₃ on Ge", "at": "Ge159", "modes": 1, "harmonic_per_cm": {"r²SCAN+rVV10": 2122, "rev-vdW-DF2": 2040, "PBEsol": 2046}, "with_anharmonicity_per_cm": 2044, "harmonic_with_D_per_cm": 1504, "normal_intensity_km_per_mol": {"r²SCAN+rVV10": 1.3, "rev-vdW-DF2": 7.9, "PBEsol": 3.7}, "in_plane_intensity_km_per_mol": {"PBEsol": 100}, "bond_Å": {"r²SCAN+rVV10": 1.53, "rev-vdW-DF2": 1.542, "PBEsol": 1.538}, "force_constant_eV_per_Å2": 15.6}, {"assignment": "antisymmetric Ge–H stretch of GeH₂ on two Ge", "at": "Ge160", "modes": 1, "harmonic_per_cm": {"r²SCAN+rVV10": 2118, "rev-vdW-DF2": 2038, "PBEsol": 2065}, "with_anharmonicity_per_cm": 2039, "harmonic_with_D_per_cm": 1510, "normal_intensity_km_per_mol": {"r²SCAN+rVV10": 9.3, "rev-vdW-DF2": 3.4, "PBEsol": 7.9}, "in_plane_intensity_km_per_mol": {"PBEsol": 54}, "bond_Å": {"r²SCAN+rVV10": 1.533, "rev-vdW-DF2": 1.546, "PBEsol": 1.54}, "force_constant_eV_per_Å2": 15.6}, {"assignment": "symmetric Ge–H stretch of GeH₂ on two Ge", "at": "Ge160", "modes": 1, "harmonic_per_cm": {"r²SCAN+rVV10": 2100, "rev-vdW-DF2": 2016, "PBEsol": 2044}, "with_anharmonicity_per_cm": 2021, "harmonic_with_D_per_cm": 1492, "normal_intensity_km_per_mol": {"r²SCAN+rVV10": 16, "rev-vdW-DF2": 16, "PBEsol": 13}, "in_plane_intensity_km_per_mol": {"PBEsol": 89}, "bond_Å": {"r²SCAN+rVV10": 1.534, "rev-vdW-DF2": 1.547, "PBEsol": 1.54}, "force_constant_eV_per_Å2": 15.5}, {"assignment": "antisymmetric deformation of GeH₃ on Ge", "at": "Ge159", "modes": 2, "harmonic_per_cm": {"r²SCAN+rVV10": 879, "rev-vdW-DF2": 847, "PBEsol": 835}, "range_per_cm": [877, 883], "harmonic_with_D_per_cm": 624}, {"assignment": "scissor of GeH₂ on two Ge", "at": "Ge160", "modes": 1, "harmonic_per_cm": {"r²SCAN+rVV10": 859, "rev-vdW-DF2": 828, "PBEsol": 822}, "harmonic_with_D_per_cm": 611}, {"assignment": "umbrella of GeH₃ on Ge", "at": "Ge159", "modes": 1, "harmonic_per_cm": {"r²SCAN+rVV10": 785, "rev-vdW-DF2": 758, "PBEsol": 745}, "harmonic_with_D_per_cm": 562}, {"assignment": "twist of GeH₂ on two Ge", "at": "Ge160", "share_percent": 67, "modes": 1, "harmonic_per_cm": {"r²SCAN+rVV10": 630, "rev-vdW-DF2": 604, "PBEsol": 599}, "harmonic_with_D_per_cm": 451}, {"assignment": "bend of SiH on Ge and two Si", "at": "Si11", "modes": 2, "harmonic_per_cm": {"r²SCAN+rVV10": 624, "rev-vdW-DF2": 598, "PBEsol": 590}, "range_per_cm": [611, 626], "harmonic_with_D_per_cm": 464}, {"assignment": "wag of GeH₂ on two Ge", "at": "Ge160", "share_percent": 59, "mixed_with": "bend of SiH on Ge and two Si (19%)", "modes": 1, "harmonic_per_cm": {"r²SCAN+rVV10": 605, "rev-vdW-DF2": 579, "PBEsol": 575}, "harmonic_with_D_per_cm": 437}, {"assignment": "rock of GeH₃ on Ge", "at": "Ge159", "share_percent": 78, "modes": 2, "harmonic_per_cm": {"r²SCAN+rVV10": 459, "rev-vdW-DF2": 440, "PBEsol": 436}, "range_per_cm": [453, 470], "by_field_per_cm": {"normal": 470, "in_plane": 456}, "harmonic_with_D_per_cm": 337}, {"assignment": "rock of GeH₂ on two Ge", "at": "Ge160", "share_percent": 63, "mixed_with": "motion of the slab's own bonds (18%); rock of GeH₃ on Ge (17%)", "coupling_percent": 6, "modes": 1, "harmonic_per_cm": {"r²SCAN+rVV10": 311, "rev-vdW-DF2": 301, "PBEsol": 302}, "harmonic_with_D_per_cm": 227, "normal_intensity_km_per_mol": {"r²SCAN+rVV10": 0.9, "rev-vdW-DF2": 0.9, "PBEsol": 0.7}}], "agreement": "rev-vdW-DF2's wavenumbers lie a mean 3.8% below r²SCAN+rVV10's, and it agrees on the order of 18 of 18 pairs of bands 20 to 200 cm⁻¹ apart. PBEsol's wavenumbers lie a mean 4.0% below r²SCAN+rVV10's, and it agrees on the order of 18 of 18 pairs of bands 20 to 200 cm⁻¹ apart.", "positions_Å": "Si11 8.37 7.68 13.73; Ge12 10.82 7.68 13.78; Ge159 13.21 9.42 16.46; Ge160 11.77 7.54 16.02; H161 7.83 7.68 15.12; H162 12.58 6.24 16.10; H163 10.65 7.44 17.07; H164 13.68 9.97 15.12; H165 12.46 10.53 17.20; H166 14.43 9.01 17.28"}, "difference_spectrum": {"about": "r²SCAN+rVV10's harmonic spectrum of the moving groups alone, after the step less before, for a field along the normal, with Gaussian lines 20 cm⁻¹ wide at half height. These are its largest peaks above 950 cm⁻¹ that come from the bands given, each as the km/mol of one line of the same height. A band that only shifts makes a loss beside a gain, though one of the two can be too low or too weak to be listed. Gases aren't included. Nor are any groups that were held, whose intensities can change by as much or more, as an adsorbate screens or turns them.", "peaks": [{"per_cm": 2143, "gain": 81, "mostly": "antisymmetric Ge–H stretch of GeH₃ on Ge"}, {"per_cm": 2102, "gain": 17, "mostly": "symmetric Ge–H stretch of GeH₂ on two Ge"}]}, "notes": ["No bands were calculated before the step, where the reacting site has only bare atoms."], "run_times": ["r²SCAN+rVV10 relaxation in VASP, after a rough warm-up in PBEsol (166 atoms): 1,726 s on 32 vCPUs (Intel Xeon).", "r²SCAN+rVV10 force constants and dipole derivatives by finite differences in VASP, after a rough warm-up in PBEsol, 3 runs (166 atoms): 11,659 to 16,059 s each on 32 vCPUs (AMD EPYC, Intel Xeon).", "r²SCAN+rVV10 forces in two fields along the normal in VASP, after a rough warm-up in PBEsol (166 atoms): 1,196 s on 32 vCPUs (Intel Xeon).", "rev-vdW-DF2 relaxation in VASP, after a rough warm-up in PBEsol (166 atoms): 1,572 s on 16 vCPUs (Intel Xeon).", "rev-vdW-DF2 force constants and dipole derivatives by finite differences in VASP, after a rough warm-up in PBEsol, 2 runs (166 atoms): 8,552 to 14,131 s each on 16 vCPUs (AMD EPYC, Intel Xeon).", "rev-vdW-DF2 forces in two fields along the normal in VASP, after a rough warm-up in PBEsol (166 atoms): 1,339 s on 16 vCPUs (AMD EPYC).", "PBEsol relaxation in VASP, after a rough warm-up in PBEsol (166 atoms): 875 s on 16 vCPUs (AMD EPYC).", "PBEsol force constants and dipole derivatives by finite differences in VASP, after a rough warm-up in PBEsol, 2 runs (166 atoms): 3,966 to 7,300 s each on 16 vCPUs (AMD EPYC, Intel Xeon).", "PBEsol Born charges by perturbation theory in VASP, after a rough warm-up in PBEsol (166 atoms): 3,279 s on 16 vCPUs (AMD EPYC).", "PBEsol forces in two fields along the normal in VASP, after a rough warm-up in PBEsol (166 atoms): 830 s on 16 vCPUs (Intel Xeon)."]}